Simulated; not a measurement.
{"formula": "TiSnS4", "space_group": "C2/m", "property": "Bader charges", "method": {"name": "r²SCAN+rVV10, with Bader's analysis of the density", "program": "our DFT code", "known_error": "In our tests on over 100 crystals, our DFT code's and VASP's mean charges of an element differed by 0.01 e in the median, and by about 0.3 e at most, in perchlorates, where our DFT code's match a calculation with all the electrons."}, "notes": ["Sites are numbered by element in the order of the structure's list, and are given only where an element's atoms differ by 0.05 e or more.", "A Bader charge is not an oxidation state: in a salt it's usually smaller, and in an alloy it also counts how the atoms share the space.", "Our own script averages the atoms' charges, and gives any maximum of the density on a bond between two like atoms of a non-metal or metalloid to those atoms.", "Electrons between the atoms, as in an electride, count as an atom's unless the density has a maximum there.", "The values leave out spin–orbit coupling."], "caution": "The crystal's structure or ground state is in some doubt; see the notes after the results.", "structure": {"cell": {"a": 13.171, "b": 3.535, "c": 6.238, "beta": 117.33}, "sites": [["Ti", "2a", 0, 0, 0], ["Sn", "2d", 0, 0.5, 0.5], ["S", "4i", 0.1229, 0, 0.4443], ["S", "4i", 0.3801, 0, 0.0343]], "relaxed_in": "r²SCAN+rVV10", "starting_structure": "a calculated one from the Alexandria database"}, "values": {"mean_charges_e": {"Ti": 1.9, "Sn": 1.71, "S": -0.9}, "charges_of_unlike_sites_e": {"S1": -0.87, "S2": -0.94}, "mean_basin_volumes_Å3": {"Ti": 8.9, "Sn": 14.0, "S": 26.5}}, "ground_state": {"method": "r²SCAN+rVV10", "program": "our DFT code", "energy_above_hull_meV_per_atom": 74, "magnetic_order": "none"}, "notes_on_the_results": {"notes": ["The remaining notes are on the crystal's structure and ground state.", "The ground state's bands, in r²SCAN+rVV10, touch or overlap only slightly, and that functional can close a real gap."]}, "run_times": {"this_property": ["Our DFT code, r²SCAN+rVV10 single point with Bader charges (6 atoms, 768 k-points): 10 s on 16 vCPUs (AMD EPYC)."]}}